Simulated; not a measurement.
{"material": "amorphous SiO₂/largely crystalline HfO₂ with an oxide layer of 75% Nd and 25% Sr", "family": "dipole layers between amorphous silica and largely crystalline hafnia", "design": {"dopant": "Nd", "codopant": "Sr", "share": 25}, "added_cations_1e14_per_cm2": {"Nd": 5.44, "Sr": 1.81}, "method": "Learned potentials made this structure. NEP89 quenched the two films, and PET-MAD relaxed them, and then, with every mass set to 25 u, melted the middle of the stack at 5000 K, held it at 3200 K for 4.5 ps, cooled it to 1400 K in 9 ps and then to 100 K, and relaxed it. r²SCAN in our DFT code at 500 eV (PAW, Γ point, dipole correction) then relaxed it for up to 12 steps, towards 0.12 eV/Å. Atoms tagged 0 stayed where the potentials put them, and those tagged 2 moved as one body. The undoped stacks' and crystalline oxides' values were calculated beforehand in our DFT code, with the same PAW files. A threshold shift is the vacuum step of a blank, which is the same stack with a layer of HfO₂, less this stack's. The learned potential is poor for open 4f shells, so it melted La in place of Nd, and only the DFT relaxation tells the two apart. There Nd is trivalent, with its 4f electrons held in the core, so their levels are left out of the gap.", "check_against_measurements": "This method missed its check: for six elements, differences between mean shifts were 0.32 V off, where 0.25 was allowed and predicting no change gives 0.44. That supports a large change's direction, and not its size. The other quantities are unchecked. No measured shift was compared for Nd. Measured with Sr alone, in other stacks: the most negative of five caps of unknown dose (Kirsch et al., Applied Physics Letters, 2008), whose shifts were 0.25 to 0.6 V in size (Sivasubramani et al., VLSI Symposium 2007).", "limits": "There is no silicon channel, gate metal or fixed charge, and the layer was put at the interface by hand. The potentials have no explicit long-range electrostatics. PET-MAD's energies favour large dipoles more than r²SCAN's do, so it probably exaggerates differences between layers. The slab's free faces can set its gap. The melt's height is fixed by an assumed volume for each oxide, which the added thickness mostly repeats.", "note": "This is one small glass. Its step scatters from glass to glass by 0.6 to 1.2 V, depending on the layer, so only the mean of many is a prediction. A state's shares are as our DFT code divides it among the atoms, and another division would give other shares.", "caution": "Some of these results are doubtful; see the notes after them.", "zero_of_the_shifts": "The blank only adds HfO₂ to HfO₂, which should shift nothing, yet its vacuum step lies 0.26 ± 0.05 V from that of the stack with no layer, for an unknown cause. So the zero of these shifts is unsure by about that much, and those from the blank were mostly more negative than the measured ones.", "threshold_shift_of_all_cells_V": {"mean": -0.916, "standard_error": 0.079, "cells": 127, "mean_from_the_stack_with_no_layer": -0.652}, "r2SCAN": {"vacuum_step_hafnia_less_silica_eV": -0.433, "slab_gap_eV": 4.059, "highest_filled_state_shares": {"O": 0.95, "Si": 0.01, "Hf": 0.02, "Nd": 0.01, "Sr": 0.0}, "lowest_empty_state_shares": {"O": 0.66, "Si": 0.19, "Hf": 0.01, "Nd": 0.12, "Sr": 0.01}, "threshold_shift_V": -1.953, "largest_force_left_eV_per_angstrom": 0.073, "dopants": {"Nd": {"effective_coordination_number": 4.93, "oxygen_bond_angstrom": 2.359, "share_of_its_oxygens_on_Si": 0.37, "share_of_its_oxygens_on_Hf": 0.67}, "Sr": {"effective_coordination_number": 5.36, "oxygen_bond_angstrom": 2.538, "share_of_its_oxygens_on_Si": 0.3, "share_of_its_oxygens_on_Hf": 0.7}}, "Si_O_Si_bridges": 43, "oxygens_on_one_Si": 10, "O_O_bonds": 0}, "structure_from_the_learned_potentials": {"cell_angstrom": [10.5, 10.5, 29.0], "elements": "O Si Si Si O O O Si O O O Si Si O Si O Si Si Si O Si O O Si O O O Si Si O O O O O Si O O Si O O Si O O O O Si O O Si O O O O Si O Si O O O Si Si O O Si O O O O O O O O Hf O O Hf O O O O Hf O O Hf Hf O Hf O O O Hf O Hf O O O O O Hf O Hf O O O Hf O O Hf O O Hf Hf O O Hf O O O O Hf Hf O O O O Hf O Hf O O Hf O O O Hf O O O Hf O Hf O O Hf Nd Nd O Nd Nd O O O O Sr O Nd Nd Sr O O O O O", "tags": "1110001111100100011011100101100111000101100000110010101100000111001000012121221112122112221111122121211122121111212222112211112222121122222211211111111111111111111", "positions_angstrom": [[4.215, 2.776, 11.759], [3.282, 3.861, 10.974], [6.257, 7.641, 9.011], [1.159, 3.825, 5.829], [6.919, 7.622, 5.845], [6.469, 1.469, 6.066], [1.888, 3.104, 10.711], [0.26, 2.791, 10.665], [1.332, 0.443, 18.162], [6.464, 4.789, 16.189], [3.392, 7.951, 10.495], [8.874, 3.632, 6.155], [10.361, 4.846, 8.33], [5.898, 1.31, 10.097], [3.841, 4.795, 5.633], [1.033, 4.197, 7.416], [7.846, 0.888, 6.744], [6.87, 0.071, 9.603], [3.351, 9.555, 10.056], [4.77, 3.497, 5.234], [1.351, 6.043, 16.782], [7.839, 10.218, 10.829], [3.196, 5.346, 11.653], [8.081, 8.376, 6.729], [1.217, 0.791, 8.066], [1.225, 2.107, 14.508], [1.856, 8.238, 7.247], [3.444, 6.975, 11.839], [0.6, 10.46, 9.293], [8.982, 2.022, 6.448], [10.392, 9.069, 8.699], [7.31, 8.228, 12.479], [6.463, 6.78, 10.352], [8.887, 4.612, 15.027], [2.26, 1.358, 6.963], [3.602, 4.779, 7.232], [3.718, 9.927, 8.457], [8.424, 9.436, 12.156], [2.317, 4.683, 5.041], [9.945, 9.077, 11.877], [4.998, 1.339, 11.458], [7.567, 8.204, 8.288], [1.594, 2.268, 5.815], [10.159, 4.002, 5.203], [4.715, 6.122, 5.312], [6.066, 3.047, 6.117], [4.928, 7.324, 12.424], [5.839, 9.215, 9.485], [0.318, 7.854, 7.722], [0.245, 6.421, 8.496], [1.784, 9.957, 10.285], [8.157, 9.908, 6.188], [5.745, 1.154, 12.843], [4.162, 3.597, 8.175], [0.771, 4.641, 16.35], [6.489, 6.871, 11.998], [7.372, 3.883, 5.593], [3.384, 2.216, 7.776], [7.768, 0.681, 8.329], [3.17, 9.232, 7.08], [5.41, 7.195, 6.321], [4.11, 4.14, 9.646], [0.537, 6.898, 17.963], [2.287, 8.003, 14.525], [5.585, 6.609, 7.836], [2.811, 0.039, 6.187], [4.016, 0.012, 11.23], [9.612, 7.793, 6.602], [8.996, 4.578, 7.477], [4.389, 8.449, 6.389], [5.712, 3.369, 7.689], [10.254, 2.817, 12.17], [4.191, 10.451, 23.531], [1.728, 9.485, 14.317], [5.663, 10.452, 22.146], [2.765, 0.156, 19.773], [2.898, 8.709, 23.903], [8.184, 6.951, 21.951], [4.117, 1.814, 20.114], [6.996, 8.616, 20.315], [4.465, 8.936, 16.988], [8.187, 3.452, 21.952], [9.276, 1.553, 19.811], [4.191, 3.452, 23.533], [6.775, 5.205, 22.437], [7.055, 0.161, 18.176], [4.646, 4.932, 16.994], [5.658, 6.953, 22.143], [0.092, 1.701, 23.954], [0.092, 8.703, 23.956], [8.144, 10.271, 19.816], [4.492, 3.149, 17.961], [0.234, 2.288, 18.616], [6.819, 1.621, 20.366], [1.833, 5.288, 20.273], [2.938, 10.453, 21.945], [5.339, 8.701, 23.959], [4.204, 0.121, 15.717], [9.443, 3.452, 23.534], [4.457, 8.115, 19.542], [1.525, 5.206, 22.432], [1.578, 1.738, 20.338], [4.241, 0.08, 18.315], [7.206, 2.161, 15.388], [1.528, 1.704, 22.43], [0.407, 6.955, 22.141], [5.364, 7.001, 17.39], [6.778, 1.702, 22.439], [9.897, 9.19, 16.336], [9.64, 9.077, 19.259], [6.092, 6.894, 19.366], [3.172, 3.66, 19.758], [5.663, 3.453, 22.146], [9.586, 2.086, 16.962], [1.527, 8.704, 22.429], [0.412, 10.454, 22.14], [0.09, 5.203, 23.956], [5.336, 5.203, 23.959], [4.398, 5.397, 19.421], [8.057, 3.333, 19.895], [9.441, 6.953, 23.533], [8.189, 10.446, 21.953], [2.591, 8.519, 17.673], [7.845, 6.84, 18.341], [6.364, 9.014, 15.739], [0.575, 9.053, 17.837], [2.936, 3.454, 21.949], [9.446, 10.45, 23.532], [8.15, 5.205, 23.907], [8.152, 1.704, 23.908], [8.102, 3.468, 16.442], [2.896, 5.208, 23.902], [1.361, 6.94, 15.373], [7.115, 5.194, 20.309], [6.777, 8.702, 22.436], [2.932, 6.962, 21.947], [0.411, 3.455, 22.141], [2.9, 1.705, 23.902], [4.188, 6.954, 23.532], [5.34, 1.702, 23.959], [2.831, 7.02, 19.409], [3.782, 8.026, 15.17], [8.15, 8.702, 23.909], [5.6, 1.585, 18.721], [8.178, 0.122, 15.943], [5.215, 9.63, 13.896], [1.795, 8.753, 20.186], [2.799, 1.985, 16.158], [0.365, 4.197, 14.138], [9.676, 4.096, 19.066], [8.47, 10.364, 13.503], [3.883, 4.002, 15.42], [2.814, 5.925, 17.486], [7.627, 6.892, 15.95], [1.99, 3.176, 18.242], [0.457, 0.358, 13.01], [9.464, 6.543, 19.789], [5.938, 3.629, 13.881], [2.386, 7.358, 12.986], [7.063, 3.045, 18.22], [10.212, 3.999, 9.708], [10.44, 1.21, 10.176], [6.851, 5.572, 12.779]]}, "structure_after_r2SCAN": {"cell_angstrom": [10.5, 10.5, 29.0], "elements": "O Si Si Si O O O Si O O O Si Si O Si O Si Si Si O Si O O Si O O O Si Si O O O O O Si O O Si O O Si O O O O Si O O Si O O O O Si O Si O O O Si Si O O Si O O O O O O O O Hf O O Hf O O O O Hf O O Hf Hf O Hf O O O Hf O Hf O O O O O Hf O Hf O O O Hf O O Hf O O Hf Hf O O Hf O O O O Hf Hf O O O O Hf O Hf O O Hf O O O Hf O O O Hf O Hf O O Hf Nd Nd O Nd Nd O O O O Sr O Nd Nd Sr O O O O O", "tags": "1110001111100100011011100101100111000101100000110010101100000111001000012121221112122112221111122121211122121111212222112211112222121122222211211111111111111111111", "positions_angstrom": [[4.195, 2.681, 11.721], [3.293, 3.805, 10.962], [6.266, 7.622, 9.006], [1.159, 3.825, 5.829], [6.919, 7.622, 5.845], [6.469, 1.469, 6.066], [1.884, 3.102, 10.68], [0.254, 2.772, 10.654], [1.493, 0.318, 17.874], [6.594, 4.57, 15.9], [3.392, 7.872, 10.364], [8.874, 3.632, 6.155], [10.361, 4.846, 8.33], [5.835, 1.271, 10.024], [3.841, 4.795, 5.633], [1.033, 4.197, 7.416], [7.846, 0.888, 6.744], [6.851, 0.057, 9.575], [3.346, 9.499, 10.03], [4.77, 3.497, 5.234], [1.469, 5.931, 16.589], [7.831, 10.246, 10.79], [3.243, 5.294, 11.63], [8.081, 8.376, 6.729], [1.217, 0.791, 8.066], [1.437, 2.035, 14.305], [1.856, 8.238, 7.247], [3.468, 6.932, 11.733], [0.598, 10.45, 9.3], [8.982, 2.022, 6.448], [10.392, 9.069, 8.699], [7.348, 8.248, 12.387], [6.518, 6.724, 10.312], [9.043, 4.461, 14.727], [2.26, 1.358, 6.963], [3.602, 4.779, 7.232], [3.718, 9.927, 8.457], [8.499, 9.426, 12.044], [2.317, 4.683, 5.041], [9.994, 9.065, 11.684], [4.982, 1.252, 11.411], [7.567, 8.204, 8.288], [1.594, 2.268, 5.815], [10.159, 4.002, 5.203], [4.715, 6.122, 5.312], [6.066, 3.047, 6.117], [4.949, 7.346, 12.298], [5.836, 9.179, 9.485], [0.318, 7.854, 7.722], [0.245, 6.421, 8.496], [1.8, 9.942, 10.266], [8.157, 9.908, 6.188], [5.789, 1.058, 12.751], [4.162, 3.597, 8.175], [0.832, 4.546, 16.193], [6.524, 6.883, 11.95], [7.372, 3.883, 5.593], [3.384, 2.216, 7.776], [7.768, 0.681, 8.329], [3.17, 9.232, 7.08], [5.41, 7.195, 6.321], [4.136, 4.112, 9.649], [0.718, 6.79, 17.794], [2.352, 7.946, 14.361], [5.585, 6.609, 7.836], [2.811, 0.039, 6.187], [4.033, -0.1, 11.227], [9.612, 7.793, 6.602], [8.996, 4.578, 7.477], [4.389, 8.449, 6.389], [5.712, 3.369, 7.689], [10.256, 2.78, 12.153], [4.39, 10.303, 23.215], [1.81, 9.436, 14.19], [5.863, 10.304, 21.83], [2.932, 0.034, 19.472], [3.098, 8.56, 23.587], [8.383, 6.802, 21.636], [4.313, 1.681, 19.83], [7.178, 8.438, 19.99], [4.612, 8.763, 16.775], [8.386, 3.303, 21.637], [9.461, 1.396, 19.475], [4.391, 3.303, 23.218], [6.975, 5.056, 22.121], [7.205, -0.005, 17.897], [4.778, 4.783, 16.692], [5.858, 6.804, 21.828], [0.292, 1.553, 23.638], [0.291, 8.554, 23.64], [8.318, 10.116, 19.526], [4.672, 2.987, 17.639], [0.399, 2.175, 18.291], [7.009, 1.472, 20.059], [2.04, 5.124, 19.963], [3.137, 10.304, 21.629], [5.538, 8.552, 23.643], [4.348, 0.011, 15.516], [9.643, 3.303, 23.218], [4.647, 7.965, 19.069], [1.724, 5.058, 22.116], [1.774, 1.639, 20.024], [4.404, -0.059, 18.06], [7.38, 1.99, 15.114], [1.728, 1.555, 22.114], [0.607, 6.806, 21.825], [5.522, 6.803, 17.007], [6.978, 1.553, 22.123], [10.072, 9.19, 16.058], [9.802, 8.904, 19.004], [6.28, 6.719, 18.993], [3.342, 3.502, 19.448], [5.863, 3.304, 21.831], [9.743, 1.921, 16.666], [1.727, 8.556, 22.113], [0.612, 10.305, 21.824], [0.289, 5.055, 23.64], [5.536, 5.055, 23.644], [4.605, 5.237, 19.097], [8.247, 3.185, 19.585], [9.64, 6.804, 23.217], [8.389, 10.297, 21.637], [2.712, 8.397, 17.37], [7.992, 6.686, 17.943], [6.5, 8.88, 15.471], [0.717, 8.949, 17.558], [3.135, 3.306, 21.634], [9.645, 10.301, 23.217], [8.349, 5.056, 23.591], [8.352, 1.556, 23.592], [8.279, 3.303, 16.142], [3.095, 5.06, 23.587], [1.45, 6.837, 15.184], [7.344, 5.07, 19.978], [6.976, 8.554, 22.121], [3.131, 6.813, 21.631], [0.61, 3.306, 21.825], [3.099, 1.556, 23.586], [4.388, 6.805, 23.216], [5.539, 1.553, 23.643], [2.98, 6.879, 19.134], [3.875, 7.93, 14.922], [8.349, 8.553, 23.594], [5.768, 1.444, 18.434], [8.221, -0.046, 15.765], [5.273, 9.517, 13.725], [2.01, 8.625, 19.897], [3.016, 1.843, 15.934], [0.596, 4.109, 13.99], [9.866, 3.981, 18.804], [8.614, 10.33, 13.399], [3.979, 3.865, 15.133], [2.958, 5.791, 17.222], [7.686, 6.669, 15.491], [2.188, 3.008, 17.909], [0.462, 0.304, 13.03], [9.553, 6.412, 19.468], [6.09, 3.478, 13.673], [2.375, 7.332, 12.817], [7.25, 2.883, 17.92], [10.213, 3.988, 9.698], [10.446, 1.206, 10.156], [6.878, 5.638, 12.814]]}, "notes_on_the_results": {"known_limit": "Where our DFT code holds a lanthanide's 4f shell in the core, it uses pslibrary's PAW files with an added f projector. That projector was set by agreement with VASP, so a repeat in VASP isn't wholly independent. "}, "run_times": ["melt and quench of 2 cells with the learned potential PET-MAD, 64 runs (163 atoms): 2,033 to 6,012 s each on 4 vCPUs (AMD EPYC, Intel Xeon).", "r²SCAN relaxation in our DFT code, 127 runs (163 atoms): 137 to 803 s each on 16 vCPUs (AMD EPYC, Intel Xeon).", "HSE06 single point in our DFT code, 4 runs (163 atoms): 498 to 912 s each on 16 vCPUs (AMD EPYC, Intel Xeon)."]}